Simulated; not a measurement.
{"film": "amorphous In–Ga–Zn oxide (In:Ga:Zn = 5:1:6)", "defect": "one added H", "method": "Plane-wave PAW DFT in VASP 6.6.1, with the potentials In_d, Ga_d_GW, Zn, O and H, at 450 eV, in a periodic amorphous cell of about 72 metal atoms, made self-consistent at the one k-point (¼, ¼, ¼). Each run begins with a rough one in PBEsol, which in a charged cell gives a BRMIX warning, as it starts from neutral atoms. Every run is a single point at a structure that r²SCAN relaxed in our DFT code, in a cell that a learned potential had quenched. A defect's structure is a minimum from a search about one site. It needn't be the lowest there, nor its charge the stable one. The cell has one defect for about 100 O, and a uniform background cancels any charge. Its O are matched to the perfect film's by the least movement, which also names any vacant site, and a distance from the defect is from the nearest of that site and its H. r²SCAN and LAK are meta-GGAs, and HSE06 is a screened hybrid. A shift is a core electron's binding energy, as XPS sees it, less its element's mean in the perfect cell. An initial-state shift has no hole, and is that of the depth of r²SCAN's 1s level, for the metals too. A shift with the hole comes from the cost in total energy of taking an electron from one atom's O 1s, In 3d, Ga 2p or Zn 2p shell and out of the cell, while the valence electrons relax, without spin, and the atoms and the other core electrons are held. That cost less the 1s level's depth is set against its mean over eight O, or two atoms of that metal, drawn at random from the perfect cell, and the difference is added to the initial-state shift. A defect's cell is aligned with the perfect one on the levels of the half of the atoms that lie furthest from the defect. The atoms described are any hydroxyl's O, the nearest metal to any H on metal and, where electrons are trapped, the nearby metal or pair of metals whose spheres gain most s electrons in r²SCAN. Beside an H, those must also match the metals that hold the electrons in our DFT code. If that leaves no O or no metal, the most changed one is added, which is that within 4 Å whose 1s level the defect moves most, up or down. In, Ga and Zn count as bonded to O within 2.65, 2.35 and 2.5 Å, and to H within 2.45, 2.2 and 2.25, and H to O within 1.3.", "film's_making": "The film is modelled by 7 cubic, periodic and stoichiometric cells of 162 atoms, with no surface and no hydrogen of their own. A learned potential cooled each from a melt, at 10 K/ps from 1,900 to 700 K, at no pressure. 1 more of this film's cells was dropped for beginning to crystallise. r²SCAN relaxed the cells to zero pressure, though a cube keeps a shear stress of about 1 GPa, and aged them: it put a vacancy (neutral, and +2) or a proton at each O, or a hydride beside each metal atom, relaxed, undid that and relaxed again, and kept any form that was over 0.04 eV lower with no O–O or metal–metal bond. A wider search can still find lower ones. A sputtered or ALD film isn't made so, and its structure may differ.", "known_errors": "An initial-state shift can have the wrong sign beside a defect: in our first 450 or so defects, r²SCAN's hole added 0.4 to 1.0 eV at a hydroxyl, and took 0.3 to 1.0 eV from a metal with trapped electrons, 0.2 ± 0.1 from a hydride's metal and 0.1 ± 0.2 from an O beside a vacancy. Beside a charged defect that was alone, with no free carriers, the shifts would be roughly 0.2 eV higher for each positive charge and lower for each negative one, which can be 100% of them, and that isn't added. The few drawn atoms leave the zero of the shifts with a hole unsure by about 0.04 eV, or 8% of a shift of 0.5 eV. In five defects' cells, a cutoff of 600 eV or four k-points moved r²SCAN's shifts by at most 0.01 eV, or 2% of their mean size. Between gases, such shifts were within about 5% of those of PySCF with all electrons, though each metal had only two or three gases. No larger cell was tried, and no second code has repeated a film.", "lab_check": "Against hydroxyls' measured O 1s shifts in eight crystalline hydroxides and oxyhydroxides, r²SCAN's were 14% (0.16 eV) off on average, mostly too small, which passes our bar of 25%. LAK's and HSE06's were 12% off. In amorphous InGaZnO₄, ZnGa₂O₄ and ZnAl₂O₄, seven separations of O 1s from a metal's line, less the same in that metal's own oxide, were 92% (0.23 eV) off in r²SCAN, which misses that bar, though the sources themselves scatter by 0.1 to 0.3 eV. The shifts of metal–metal bonds in GaSe and InSe had the right sign and were 33% too small, but are too few for a test. No shift at a vacancy or a hydride was checked.", "series": "XPS shifts: added H atoms in amorphous In–Ga–Zn oxide (In:Ga:Zn = 5:1:6)", "cell": {"name": "cell 2, site 109", "atoms_with_no_defect": "In30 Ga6 Zn36 O90", "side_Å": 12.76, "film's_density_g/cm³": 6.14}, "charge": "−1", "hydrogen_is": "a hydroxyl", "atoms_within_4_Å_of_the_defect_or_described_below,_by_their_numbers_in_this_cell,_xyz_in_Å": "H 162: 0.00 0.00 0.00; O 156: 0.20 -0.93 0.30; O 140: -0.02 1.46 -0.48; Zn 68: 2.21 -1.04 -0.12; Zn 57: 0.74 -0.69 2.27; Zn 67: -1.96 1.34 -0.91; Ga 31: 1.17 1.55 -1.84; O 86: -2.60 -0.53 -0.68; In 20: -1.52 -2.28 0.29; O 109: 2.14 -0.04 -1.86; O 111: 2.58 0.11 1.61; O 128: -0.10 -2.54 2.26; In 21: 0.09 3.44 0.32; In 4: -1.08 0.99 3.17; O 74: 1.90 -3.02 -0.46; O 115: -1.96 3.19 -0.22; O 90: -1.50 -3.02 -1.72; Zn 49: -2.73 -0.81 -2.63; O 154: -2.44 1.28 -2.82; O 110: 0.70 1.39 -3.63; O 152: 1.79 3.24 -1.50", "about_this_form": ["A wider search in r²SCAN has since found a lower form at this site and charge.", "In r²SCAN this form's highest filled level lies over the conduction edge or within 0.3 eV of it, so in a larger cell the band may take its electrons.", "Its H is bonded as at charge +1, and metals nearby trap the two further electrons. Except in Ga-rich films with no In, such forms nearly always lie over their site's form at +1 in HSE06, even with the Fermi level at the conduction edge.", "The film doesn't go back once this defect is undone, so its changes include a lasting rearrangement."], "atoms": [{"line": "O 1s of atom 156", "is": "a hydroxyl's O", "neighbours_(and_how_many_O_each_metal_has)": "Zn at 2.05 Å (4 O), Zn at 2.06 Å (5 O), In at 2.18 Å (6 O); H at 0.999 Å", "from_the_defect_Å": 1.0, "in_the_perfect_film": "Zn at 1.91 Å (4 O), In at 2.05 Å (5 O), In at 2.09 Å (5 O)", "moved_from_there_Å": 2.77, "initial-state_shift_in_r²SCAN_eV": 0.1, "of_which_the_change_from_the_perfect_film_eV": 0.41, "shift_with_the_hole_eV": {"r²SCAN": 0.62, "LAK": 0.67, "HSE06": 0.58}}, {"line": "In 3d of atom 4", "is": "a metal with a share of the trapped electrons", "neighbours": "O at 2.16, 2.19 and 2.21 Å; nearest metal Zn at 2.64 Å", "from_the_defect_Å": 3.49, "in_the_perfect_film": "O at 2.05, 2.09, 2.09, 2.12 and 2.25 Å; nearest metal Zn at 2.93 Å", "moved_from_there_Å": 0.87, "s_electrons_gained_in_r²SCAN": 0.25, "initial-state_shift_in_r²SCAN_eV": 0.22, "of_which_the_change_from_the_perfect_film_eV": 0.36, "shift_with_the_hole_eV": {"r²SCAN": -0.45, "LAK": -0.47, "HSE06": -0.5}}], "other_atoms_within_4_Å": {"columns": "the atom (and its neighbours), its distance from the defect in Å, its initial-state shift in r²SCAN, and the change in that from the perfect film, in eV", "rows": ["O 140 (InGaZn) 1.54 0.00 0.15", "Zn 68 (5 O, was 4 O) 2.45 -0.17 -0.50", "Zn 57 (4 O) 2.48 0.28 0.14", "Zn 67 (5 O, was 4 O) 2.54 -0.21 0.00", "Ga 31 (4 O) 2.68 0.11 0.28", "O 86 (InZn3) 2.74 -0.10 -0.19", "In 20 (6 O, was 5 O) 2.75 0.13 -0.16", "O 109 (InGaZn2) 2.83 0.28 0.09", "O 111 (InZn3) 3.04 -0.04 -0.47", "O 128 (In3Zn) 3.40 -0.37 -0.73", "In 21 (6 O, was 5 O) 3.46 0.36 0.26", "O 74 (InZn3) 3.60 -0.23 -0.20", "O 115 (In2Zn2) 3.75 -0.07 -0.08", "O 90 (In2Zn) 3.79 -0.48 -0.14", "Zn 49 (4 O) 3.88 0.16 -0.08", "O 154 (InZn3) 3.95 -0.27 -0.06", "O 110 (GaZn3, was GaZn2) 3.95 0.29 0.49", "O 152 (In2GaZn, was InGaZn2) 4.00 -0.01 -0.02"]}, "initial-state_shifts_in_r²SCAN_of_the_cell's_89_O_other_than_a_hydroxyl's": {"mean_change_from_the_perfect_film_of_the_11_within_4_Å_eV": -0.1, "greatest_eV": {"here": 0.67, "at_the_same_sites_in_the_perfect_film": 0.75}, "number_over_+0.8_eV": {"here": 0, "at_the_same_sites_in_the_perfect_film": 0}}, "rough_addition_to_the_shifts_beside_the_defect_if_it_were_alone,_with_no_background_or_free_carriers,_as_a_point_charge_in_the_film's_calculated_static_permittivity_eV": -0.2, "mean_seconds_for_one_hole_on_16_vCPUs,_with_the_last_two_starting_from_r²SCAN's_orbitals": {"the start in PBEsol": 316, "r²SCAN": 593, "LAK": 554, "HSE06": 2582}, "run_times": ["r²SCAN ground state, with core levels and field gradients, in VASP, 2 runs (162 to 163 atoms): 551 to 599 s each on 16 vCPUs (AMD EPYC, Intel Xeon).", "single points with a core hole in r²SCAN, then LAK, then HSE06, in VASP, 2 runs (163 atoms): 3,838 to 4,257 s each on 16 vCPUs (AMD EPYC).", "LAK ground state, with core levels and field gradients, in VASP (163 atoms): 740 s on 16 vCPUs (AMD EPYC).", "HSE06 ground state, with core levels and field gradients, in VASP (163 atoms): 3,097 s on 16 vCPUs (Intel Xeon)."]}